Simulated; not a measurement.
{"property": "hyperfine couplings of a paramagnetic defect, as ESR and ENDOR would see them", "host": "hafnon, HfSiO₄", "formula": "HfSiO4", "defect": "N on a site of O", "symbol": "N_O", "charge": 3, "spin_S": "1", "method": "Every coupling is calculated by DFT, and not measured, in the plane-wave PAW program VASP 6.6.1 (a patched build), with the tensors as in Szász, Hornos, Marsman and Gali (Phys. Rev. B 88, 075202). Each is under its method's name: the screened hybrid HSE06; DD-PBE0, an unscreened hybrid with a share of 1/ε∞ = 0.269 of exact exchange (with ε∞ from r²SCAN in our DFT code); the meta-GGA r²SCAN; or the GGA PBEsol. With less exact exchange a trapped carrier tends to spread further. The cell has 180 sites, on r²SCAN's lattice from our DFT code, with the Γ point alone, a cutoff of 400 eV and the PAW files Hf_sv, N, O and Si_GW. The starting structure and the spin came from an earlier search over sites, shapes and spins, in r²SCAN and HSE06 in our DFT code. HSE06 relaxed it at that spin, aiming at forces under 0.05 eV/Å. Each method was then made self-consistent at that one structure and spin, from HSE06's orbitals. The contact term includes VASP's perturbative term for the core's polarisation at N and O, which VASP finds with a GGA's potential in every method. It leaves out the frozen core's polarisation at Hf and Si. No quadrupole coupling is given for Hf, as the field gradient there depends too much on the PAW file or on spin–orbit coupling. The calculation is scalar-relativistic, with no spin–orbit coupling, and so has no g shift and no orbital term. It has no vibrations either. Nuclear spins, moments and abundances are from EasySpin's table, after Stone (IAEA INDC(NDS)-0658 and 0650).", "lab_check": "For nuclei other than transition-metal guests' own, the method passed its check against 73 measured couplings of 45 centres: HSE06's median error in a coupling's size was 7%, with 65 within 30%. DD-PBE0's was 7%, r²SCAN's 10% and PBEsol's 19%. HSE06's median error in 16 measured quadrupole couplings' sizes was 8%, and 58 of 71 centres had the point group of their source's model. Signs weren't checked, and many of the measured values were read from abstracts or from others' tables. Another 8 measured centres have no finished calculation.", "known_error": "In tests in HSE06 on a few centres, the largest coupling of the atom with the most spin changed by up to 7% in a cell twice as large (5 centres, in SiC, AlN, Si₃N₄ and HfO₂), by up to 3% with a higher cutoff and finer grids (9 centres), and by under 1% when relaxed further (10). In the first two of those tests, weaker couplings changed by up to 11% and 6%. All of those were at the Γ point. For five more centres in smaller cells of InGaZnO₄, In₂O₃ and ZnO, three of them at a mean-value point, the higher cutoff and finer grids changed none by over 4%. In narrower gaps the spin reaches further, and the errors are larger: for Se⁺ in Si, in PBEsol, 512 sites on a mesh changed the nearest Si's coupling by about 20%, and a weaker one by over a factor of two. Each PAW file was tested on a few small radicals or free ions, against all-electron X2C in PySCF in the same functional, with the coupling's operator by our own code. Each isotope below has VASP's error in a for the worst test with s-like spin, and for the worst with pure p or d spin, whose a comes from polarisation alone, where there was such a test. Those errors are percentages of the all-electron HSE06 value, and a positive one lies on the side away from zero. With p or d spin, much of r²SCAN's and PBEsol's difference from HSE06 in a is this error in the core's treatment, so b and the atoms' spins compare the functionals more fairly. The field gradients weren't tested in that way. Quadrupole couplings of B, Zn, Ga, Ge and In may be somewhat off. Searching 61 defects again, with three times the random moves, found a lower state at 7 of their 183 stable charges (4%).", "definitions": "Couplings are for H = S·A·I, with the state's whole spin S, and include the sign of the isotope's magnetic moment. The isotropic part a is the contact term. The axial part b is half of the dipolar principal value of largest size, so an axial tensor has a + 2b along its axis and a − b across it. At g = 2, 28.0 MHz splits a line by 1 mT. Vzz is the electric field gradient's principal value of largest size, and η is |Vxx − Vyy|/|Vzz|. In the methods other than HSE06, b and Vzz are from the principal values whose axes lie nearest to HSE06's. An atom's spin is the net spin, in electrons, of all the space that is nearer to it than to any other atom, so a vacancy's is shared among its neighbours. The parts by angular momentum are those within its PAW sphere, which misses much of a diffuse orbital and can take in some of a neighbour's. Places are in Å from the defect's middle. They and the axes are in the Cartesian frame of the primitive cell below. A small v is a vacancy.", "notes": ["In the search this charge was never the lowest, at any Fermi level in the gap, so it would be seen only out of equilibrium, as after light or irradiation.", "The search met a lower state, at this charge or another, in which the host had rearranged further or another defect had formed. That state wasn't taken as a start.", "Another state, with S = 0, was relaxed too, and in HSE06 lies 0.13 eV above this one."], "structure_in_HSE06": {"in_words": "One N lies 0.81 Å from a 3-fold site of O, with 1 O at 1.29 Å and 2 Hf at 2.52 to 2.89 Å. Of the host's other atoms, these have drawn together: Si–O from 3.30 to 1.68 Å. Of the host's other atoms, these have drawn apart: O–Hf from 2.26 to 3.33 Å.", "atoms_as_element_x_y_z_spin": ["N 0.00 0.00 0.00 1.50", "O 0.38 -0.76 -0.98 0.30", "Si -0.88 -2.01 -0.99 0.02", "O 0.60 2.21 -1.01 0.05", "Hf -0.62 2.27 0.90 0.00", "O -0.74 -2.48 0.52 0.02", "O 1.40 -1.18 1.98 0.02", "O 2.73 0.04 -0.15 0.01", "O -1.96 -1.09 -1.68 0.01", "O 1.44 2.12 1.31 0.01", "Hf -0.63 -1.26 2.52 0.01", "O -0.63 0.88 2.70 0.00", "O -1.81 2.08 -0.96 0.01", "O -0.39 -2.86 -2.35 0.00"]}, "spin_on_all_atoms_by_element": {"HSE06": {"Hf": 0.02, "N": 1.5, "O": 0.46, "Si": 0.02}, "DD-PBE0": {"Hf": 0.02, "N": 1.51, "O": 0.46, "Si": 0.02}, "r²SCAN": {"Hf": 0.02, "N": 1.48, "O": 0.49, "Si": 0.02}, "PBEsol": {"Hf": 0.03, "N": 1.39, "O": 0.56, "Si": 0.03}}, "isotopes": {"¹⁴N": {"I": "1", "γ/2π_MHz/T": 3.078, "Q_barn": 0.02044, "natural_abundance_percent": 99.632, "tests_on_radicals": {"with s-like spin": {"all_electron_a_in_HSE06_MHz": 127, "VASP's_error_percent": {"HSE06": 2, "r²SCAN": 13, "PBEsol": 5}}, "with pure p spin": {"all_electron_a_in_HSE06_MHz": 26.2, "VASP's_error_percent": {"HSE06": 6, "r²SCAN": 67, "PBEsol": 22}}, "VASP's_error_in_b_in_HSE06_percent": 3}}, "¹⁷O": {"I": "5/2", "γ/2π_MHz/T": -5.774, "Q_barn": -0.0256, "natural_abundance_percent": 0.038, "tests_on_radicals": {"with s-like spin": {"all_electron_a_in_HSE06_MHz": -275, "VASP's_error_percent": {"HSE06": 3, "r²SCAN": 15, "PBEsol": 6}}, "with pure p spin": {"all_electron_a_in_HSE06_MHz": -58.8, "VASP's_error_percent": {"HSE06": 5, "r²SCAN": 69, "PBEsol": 19}}, "VASP's_error_in_b_in_HSE06_percent": 2}}, "²⁹Si": {"I": "1/2", "γ/2π_MHz/T": -8.465, "natural_abundance_percent": 4.6832, "tests_on_radicals": {"with s-like spin": {"all_electron_a_in_HSE06_MHz": -416, "VASP's_error_percent": {"HSE06": 1, "r²SCAN": -5, "PBEsol": 2}}, "with pure p spin": {"all_electron_a_in_HSE06_MHz": -145, "VASP's_error_percent": {"HSE06": 3, "r²SCAN": -15, "PBEsol": 8}}, "VASP's_error_in_b_in_HSE06_percent": -1}}, "¹⁷⁷Hf": {"I": "7/2", "γ/2π_MHz/T": 1.728, "Q_barn": 3.37, "natural_abundance_percent": 18.6, "tests_on_radicals": {"with pure d spin": "none", "with s-like spin": {"all_electron_a_in_HSE06_MHz": 511, "VASP's_error_percent": {"HSE06": 10, "r²SCAN": 10, "PBEsol": 12}}, "VASP's_error_in_b_in_HSE06_percent": -7}}}, "about_the_shells": "No symmetry was imposed on the runs. The approximate point group has those of the crystal's operations that keep the nearby atoms within 0.07 Å (0.2 Å in a flexible network, if its bonds match), and the main spins and their couplings within 15%, in HSE06 or on a mesh if one was run. Spins and tensors are averaged over it, since the supercell and its k-point often have less symmetry than the defect. Where they split like nuclei by more than that, the group found is too low. A shell is the nuclei of one element that lie about as far from the defect's middle and whose principal values match within about 5% of the largest, by symmetry or by chance. Its values are their mean, and its place, neighbours and axis are those of one of them. Only the defect's own atoms, those with the most spin and the most strongly coupled are given, and none that lies nearly as close to the defect's image in the next cell. The values are for one frozen structure, whose spin can be gathered on fewer atoms than ESR finds. A real centre that hops or tunnels between like distortions shows their average, and one on another of the host's sites may differ.", "approximate_point_group": "C1", "shells": [{"nucleus": "¹⁴N", "count": 1, "role": "the defect's own and the one with the most spin in HSE06", "place_Å": "0.00 0.00 0.00", "neighbours": "1 O at 1.29 Å and 2 Hf at 2.52 to 2.89 Å", "spin_on_each_atom": {"HSE06": 1.502, "DD-PBE0": 1.51, "r²SCAN": 1.475, "PBEsol": 1.387}, "spin_in_its_sphere_in_HSE06": {"s": 0.041, "p": 1.041}, "isotropic_a_MHz": {"HSE06": 30.3, "DD-PBE0": 31.0, "r²SCAN": 52.1, "PBEsol": 20.3}, "core's_part_of_a_in_HSE06_MHz": -41.9, "axial_b_MHz": {"HSE06": -21.9, "DD-PBE0": -22.0, "r²SCAN": -21.9, "PBEsol": -19.6}, "principal_values_in_HSE06_MHz": [54.4, 49.9, -13.4], "axis_of_b_in_HSE06": "-0.31 0.58 0.75", "quadrupole_coupling_eQVzz/h_MHz": {"HSE06": 2.44, "DD-PBE0": 2.42, "r²SCAN": 2.7, "PBEsol": 2.71}, "η_in_HSE06": 0.47}, {"nucleus": "¹⁷O", "count": 1, "place_Å": "0.38 -0.76 -0.98", "from_the_nearest_atom_with_the_most_spin_Å": 1.29, "neighbours": "1 N at 1.29 Å, 1 Si at 1.77 Å and 1 Hf at 2.68 Å", "spin_on_each_atom": {"HSE06": 0.299, "DD-PBE0": 0.297, "r²SCAN": 0.301, "PBEsol": 0.319}, "spin_in_its_sphere_in_HSE06": {"s": 0.005, "p": 0.217}, "isotropic_a_MHz": {"HSE06": -17.6, "DD-PBE0": -18.1, "r²SCAN": -27.3, "PBEsol": -8.14}, "core's_part_of_a_in_HSE06_MHz": 20.9, "axial_b_MHz": {"HSE06": 13.7, "DD-PBE0": 13.7, "r²SCAN": 13.6, "PBEsol": 13.7}, "principal_values_in_HSE06_MHz": [-41.8, -20.9, 9.87], "axis_of_b_in_HSE06": "-0.20 0.69 0.70", "quadrupole_coupling_eQVzz/h_MHz": {"HSE06": -9.84, "DD-PBE0": -9.91, "r²SCAN": -9.78, "PBEsol": -8.97}, "η_in_HSE06": 0.47}, {"nucleus": "²⁹Si", "count": 1, "place_Å": "-0.88 -2.01 -0.99", "from_the_nearest_atom_with_the_most_spin_Å": 2.4, "neighbours": "4 O at 1.58 to 1.77 Å", "spin_on_each_atom": {"HSE06": 0.019, "DD-PBE0": 0.018, "r²SCAN": 0.019, "PBEsol": 0.023}, "spin_in_its_sphere_in_HSE06": {"s": 0.004, "p": 0.008, "d": 0.005}, "isotropic_a_MHz": {"HSE06": -20.7, "DD-PBE0": -20.6, "r²SCAN": -22.4, "PBEsol": -23.3}, "axial_b_MHz": {"HSE06": -2.33, "DD-PBE0": -2.32, "r²SCAN": -2.34, "PBEsol": -2.49}, "principal_values_in_HSE06_MHz": [-25.3, -18.5, -18.2], "axis_of_b_in_HSE06": "0.75 0.66 0.04"}, {"nucleus": "¹⁷O", "count": 1, "place_Å": "0.60 2.21 -1.01", "from_the_nearest_atom_with_the_most_spin_Å": 2.5, "neighbours": "1 Si at 1.63 Å and 2 Hf at 2.14 to 2.26 Å", "spin_on_each_atom": {"HSE06": 0.053, "DD-PBE0": 0.052, "r²SCAN": 0.06, "PBEsol": 0.072}, "spin_in_its_sphere_in_HSE06": {"s": 0.002, "p": 0.046}, "isotropic_a_MHz": {"HSE06": -9.04, "DD-PBE0": -9.09, "r²SCAN": -10.5, "PBEsol": -7.83}, "core's_part_of_a_in_HSE06_MHz": 3.81, "axial_b_MHz": {"HSE06": -4.96, "DD-PBE0": -4.87, "r²SCAN": -5.59, "PBEsol": -6.1}, "principal_values_in_HSE06_MHz": [-19.0, -4.1, -4.06], "axis_of_b_in_HSE06": "0.22 0.89 -0.39", "quadrupole_coupling_eQVzz/h_MHz": {"HSE06": -2.67, "DD-PBE0": -2.68, "r²SCAN": -2.46, "PBEsol": -2.3}, "η_in_HSE06": 0.77}, {"nucleus": "¹⁷O", "count": 1, "place_Å": "1.40 -1.18 1.98", "from_the_nearest_atom_with_the_most_spin_Å": 2.69, "neighbours": "1 Si at 1.63 Å and 2 Hf at 2.10 to 2.34 Å", "spin_on_each_atom": {"HSE06": 0.025, "DD-PBE0": 0.025, "r²SCAN": 0.028, "PBEsol": 0.032}, "spin_in_its_sphere_in_HSE06": {"s": 0.001, "p": 0.019}, "isotropic_a_MHz": {"HSE06": -4.71, "DD-PBE0": -4.73, "r²SCAN": -5.55, "PBEsol": -4.41}, "core's_part_of_a_in_HSE06_MHz": 1.62, "axial_b_MHz": {"HSE06": -2.36, "DD-PBE0": -2.33, "r²SCAN": -2.65, "PBEsol": -2.72}, "principal_values_in_HSE06_MHz": [-9.42, -2.39, -2.31], "axis_of_b_in_HSE06": "0.54 -0.52 0.67", "quadrupole_coupling_eQVzz/h_MHz": {"HSE06": -3.02, "DD-PBE0": -3.03, "r²SCAN": -2.81, "PBEsol": -2.69}, "η_in_HSE06": 0.88}, {"nucleus": "¹⁷O", "count": 1, "place_Å": "-1.81 2.08 -0.96", "from_the_nearest_atom_with_the_most_spin_Å": 2.92, "neighbours": "1 Si at 1.63 Å and 2 Hf at 2.15 to 2.22 Å", "spin_on_each_atom": {"HSE06": 0.015, "DD-PBE0": 0.015, "r²SCAN": 0.017, "PBEsol": 0.02}, "spin_in_its_sphere_in_HSE06": {"s": 0.001, "p": 0.012}, "isotropic_a_MHz": {"HSE06": -2.14, "DD-PBE0": -2.15, "r²SCAN": -2.63, "PBEsol": -2.07}, "core's_part_of_a_in_HSE06_MHz": 0.97, "axial_b_MHz": {"HSE06": -1.48, "DD-PBE0": -1.47, "r²SCAN": -1.67, "PBEsol": -1.76}, "principal_values_in_HSE06_MHz": [-5.11, -0.71, -0.61], "axis_of_b_in_HSE06": "-0.42 0.85 -0.31", "quadrupole_coupling_eQVzz/h_MHz": {"HSE06": -2.53, "DD-PBE0": -2.53, "r²SCAN": -2.34, "PBEsol": -2.28}, "η_in_HSE06": 0.88}, {"nucleus": "¹⁷O", "count": 1, "place_Å": "1.44 2.12 1.31", "from_the_nearest_atom_with_the_most_spin_Å": 2.88, "neighbours": "1 Si at 1.63 Å and 2 Hf at 2.10 to 2.26 Å", "spin_on_each_atom": {"HSE06": 0.009, "DD-PBE0": 0.009, "r²SCAN": 0.011, "PBEsol": 0.014}, "spin_in_its_sphere_in_HSE06": {"p": 0.008}, "isotropic_a_MHz": {"HSE06": -1.76, "DD-PBE0": -1.76, "r²SCAN": -1.98, "PBEsol": -1.64}, "core's_part_of_a_in_HSE06_MHz": 0.64, "axial_b_MHz": {"HSE06": -1.09, "DD-PBE0": -1.08, "r²SCAN": -1.21, "PBEsol": -1.31}, "principal_values_in_HSE06_MHz": [-3.94, -0.74, -0.6], "axis_of_b_in_HSE06": "0.37 0.87 0.32", "quadrupole_coupling_eQVzz/h_MHz": {"HSE06": -2.85, "DD-PBE0": -2.86, "r²SCAN": -2.65, "PBEsol": -2.55}, "η_in_HSE06": 0.79}, {"nucleus": "¹⁷⁷Hf", "count": 1, "place_Å": "2.82 -1.16 -2.03", "from_the_nearest_atom_with_the_most_spin_Å": 3.66, "neighbours": "8 O at 2.00 to 2.68 Å", "spin_on_each_atom": {"HSE06": 0.006, "DD-PBE0": 0.006, "r²SCAN": 0.007, "PBEsol": 0.009}, "spin_in_its_sphere_in_HSE06": {"d": 0.003}, "isotropic_a_MHz": {"HSE06": 1.6, "DD-PBE0": 1.55, "r²SCAN": 1.85, "PBEsol": 2.64}, "axial_b_MHz": {"HSE06": 0.47, "DD-PBE0": 0.46, "r²SCAN": 0.49, "PBEsol": 0.59}, "principal_values_in_HSE06_MHz": [2.53, 1.19, 1.08], "axis_of_b_in_HSE06": "0.98 -0.07 -0.20"}], "zero_field_splitting": {"about": "It's for H = D(Sz² − S(S+1)/3) + E(Sx² − Sy²), and has only the electrons' magnetic dipole interaction, in one spin-polarised determinant. That leaves out spin–orbit coupling, which matters beside heavier atoms, or where two spins share one atom or a diatomic. It isn't corrected for spin contamination, which can change it by tens of per cent. A D or an E under about 150 MHz can be wholly the supercell's, and where E is near D/3, D's sign means little. Unless symmetry makes it zero, a small E beside a large D is rough, and is given only as a bound. It missed its check against 8 measured centres in diamond, SiC and h-BN: HSE06's median error in D's size was 42%, with 6 too large, and PBEsol's was 23%.", "D_MHz": {"HSE06": 45554, "DD-PBE0": 46087, "r²SCAN": 46243, "PBEsol": 36897}, "axis_in_HSE06": "-0.30 0.59 0.75"}, "agreement_between_methods": {"about": "Each is against HSE06. The overlap is 1 − Σ|s − s′|/Σ(|s| + |s′|) over all atoms, and is 1 where their spins are the same. The counts and the mean are over the shells above that have a principal value of 5 MHz or more in HSE06, and the mean is of the changes' sizes, in the principal value whose axis lies nearest to that of HSE06's largest. DD-PBE0 has nearly HSE06's share of exact exchange in this host, so their agreement is little test.", "DD-PBE0": {"overlap_of_the_atoms'_spins": 1.0, "shells_with_the_same_sign_of_a": "6 of 6", "same_strongest_shell": true, "mean_change_in_the_largest_principal_value_percent": 1}, "r²SCAN": {"overlap_of_the_atoms'_spins": 0.99, "shells_with_the_same_sign_of_a": "6 of 6", "same_strongest_shell": true, "mean_change_in_the_largest_principal_value_percent": 20}, "PBEsol": {"overlap_of_the_atoms'_spins": 0.94, "shells_with_the_same_sign_of_a": "6 of 6", "same_strongest_shell": true, "mean_change_in_the_largest_principal_value_percent": 13}}, "host_crystal": {"space_group": "I4_1/amd", "primitive_cell_Å": ["3.2906 3.2906 2.9854", "-3.2906 -3.2906 2.9854", "3.2906 -3.2906 -2.9854"], "supercell_matrix": [[3, 1, 1], [-1, 0, 2], [-2, -3, -2]], "nearest_image_Å": 13.7}, "run_times": ["a rough start in PBEsol or PBEsol+U, an HSE06 relaxation, and the couplings in HSE06 and then in the three other methods, in VASP (180 atoms): 7,961 s on 16 vCPUs (Intel Xeon).", "a rough start in PBEsol or PBEsol+U and an HSE06 relaxation of the other state, in VASP (180 atoms): 24,514 s on 16 vCPUs (Intel Xeon)."]}